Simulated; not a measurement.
{"property": "capture of carriers at a defect's level", "host": "α-Al₂O₃", "formula": "Al2O3", "space_group": "R-3c", "defect": "Mg on a site of Al next to an interstitial Cu", "symbol": "Mg_Al–Cu_i", "level": "(-1/-2)", "method": "Every value is calculated by DFT, and not measured, in our plane-wave PAW DFT code. Each is under its method's name: the screened hybrid HSE06; DD-r²SCAN, which is r²SCAN with a share of 1/ε∞ = 0.322 of unscreened exact exchange; the middle-range hybrid HISS; or plain r²SCAN, whose gap is too narrow. The cell has 190 sites, on r²SCAN's lattice, with one mean-value k-point and smooth cutoffs centred on 510 eV (HSE06 and HISS) and 540 eV (DD-r²SCAN and r²SCAN). Each charge's start came from a search of many sites, shapes and spins in r²SCAN and HSE06, on an earlier build. HSE06 relaxed those starts. To find two states that a downhill path joins, one charge's structure is then given the other charge and relaxed. Each method relaxed both states at those spins, and followed each along the line through the minima, with closed shells kept unpolarised. Lower electronic states were searched for at both minima's structures, and not at the other points. The points take a looser SCF tolerance than the default, which moved a test's energy by under 0.2 meV. Where the carrier leaves its orbital on the defect, the difference of the two curves is extended as a straight line. Levels have Kumagai and Oba's correction (Phys. Rev. B 89, 195205), and count from that method's own band edges. The ions beyond the cell are added, as a second vibration that a point charge displaces, to the relaxation energies, Huang–Rhys factors, light, barriers and cross-sections. Cross-sections follow Alkauskas, Yan and Van de Walle (Phys. Rev. B 90, 075202), on each method's anharmonic curves. All take HSE06's electron–phonon coupling with the bands within 26 meV of the edge, uncorrected for the cell's charge, and a point charge's Sommerfeld factor at HSE06's harmonic mean mass. That analysis is by our own code. There is no spin–orbit coupling, dispersion term, vibrational entropy or narrowing of the gap by vibrations.", "lab_check": {"result": "This kind missed most of the marks that were set before it was compared with measurements. Only its levels passed. The figures are HSE06's, mostly for Si, Ge and GaN, and no gate oxide or silicon nitride was checked.", "levels": "Passed in HSE06 and DD-r²SCAN, and missed in the other two. 55 of 57 were found, and missed by 0.13 eV on average (10% of the gap), and by up to 0.67. DD-r²SCAN's missed by 0.13, HISS's by 0.18 and r²SCAN's by 0.28. Differences within a host missed by 0.14 eV, which is 90% of their mean size, though those over 0.2 eV had the right sign in 93% of pairs. The only three in oxides (Ga₂O₃ and ZnO) were all about 0.4 eV too shallow (34 to 71% of their depth). HSE06's gaps of GaN and AlN are 8% too narrow, and the other hybrids' 5 to 16% too wide. Oxides' gaps may be further off.", "relaxation_energies": "Missed. 20 were too large by 0.17 eV on average (53% of the measured mean), as an offset and not a factor, and the other hybrids' were larger still. In GaN about 0.07 eV of that comes from how the measured ones are defined. Changes within a host were good to 28%, and those over 0.1 eV had the right sign in 96% of pairs. Ten phonon energies were 37% too low, largely as they leave out the ions beyond the cell.", "light": "Missed. All 16 energies were too low, by 0.45 eV on average (17%; DD-r²SCAN's missed by 12% and HISS's by 11%) and by up to 1.3 in ZnO, though changes over 0.2 eV within a host all had the right sign. Ten widths in GaN were within 11% on average, but their order was unreliable.", "cross_sections": "Missed badly. 30 of 44 got a value. The 16 that release under three times their relaxation energy were off by a median factor of 10, and by up to 10⁵. The other 14 were off by a median factor of about 6,000, and by up to 10¹⁰ or more, nearly all too low, as were all 7 at attractive centres.", "barriers": "Missed. The cross-sections' own had a value for only 11, which missed by 0.02 eV on average, or as much as their size. Of the 16 classical barriers on the curves, 8 were under 0.1 eV, and the rest were 0.12 to 2.3 eV. So a high barrier or a small cross-section here doesn't show that the real capture is slow."}, "known_error": "A random sample, of 69 levels of 25 defects, was repeated in HSE06 in a cell about twice as large, at one k-point. In gaps over 2 eV the levels moved by 0.3% of the gap on average, the relaxation energies by 1.5% of their mean and the barriers by 5% of theirs. In narrower gaps those were 1.3%, 7% and 27%, the last mostly in a few cases. Cross-sections typically moved under twofold, but at worst by over 10⁵ (in Ge). By the later, fuller set of those repeats, about one in nine distances between the minima, and one in seven Huang–Rhys factors, moved by 10% or more. Searching 26 crossings in all coordinates changed their barriers by about 20% of their mean, and lowered 5 by over 0.1 eV. In a small cell, VASP's HSE06 repeated 172 sums of the two relaxation energies to 0.3% of their mean in the wider gaps, and to 0.5% in the narrower. In one more it ended in another electronic state, and was 55% higher. A barrier that rests on an extended curve is rough. Searching 61 defects again, with three times the random moves, found a lower state at 7 of their 183 stable charges (4%).", "definitions": "Q is the mass-weighted distance along the straight line from the higher charge's minimum (x = 0) to the lower's (x = 1). A charge's relaxation energy is its energy at the other's structure above its own minimum. Its phonon energy is from the cell's curvature along Q about that minimum, and its Huang–Rhys factor counts the phonons in its relaxation. A barrier on the curves is the least classical energy at which the two states meet, with the carrier at its band's edge. Tunnelling or a crossing off the line can make a real activation energy far lower, and a repulsive centre's field adds to it. Marcus's is (released − λ)²/4λ, for the mean relaxation energy λ, where the two are within twofold. A capture is inverted if it releases more than the final charge's relaxation energy. Light's energies are vertical ones, between the level and that band's edge. They're given where they lie in the gap and both charges keep the carrier on the defect, and don't show that it glows. A width is at half height, for a Gaussian. It takes one vibration along the line for all those in the cell, and so is narrower than they would give wherever soft and stiff ones both take part. A cross-section is for direct capture by many phonons alone, into one final structure, and is the coefficient over √(3kT/m), with the density-of-states mass. It leaves out capture through excited or hydrogen-like states, other vibrations, Auger capture and light, so a real one can be far larger. The carrier is taken to be in its band, though many oxides trap holes by themselves. A host's atom between the sites, with an empty site beside it, has sometimes just swung aside by about 1 Å, with its bonds whole. A small v is a vacancy.", "notes_with_values_in_HSE06_unless_they_name_another_method": ["Some of these results are doubtful; see the notes after them."], "band_gap_eV": {"HSE06": 8.11, "DD-r²SCAN": 10.15, "HISS": 9.45, "r²SCAN": 7.15}, "level_above_valence_band_eV": {"HSE06": 7.88, "DD-r²SCAN": 9.26, "HISS": 8.78, "r²SCAN": 6.93}, "distance_between_the_minima_u½Å": {"HSE06": 4.58, "DD-r²SCAN": 1.59, "HISS": 1.65, "r²SCAN": 6.81}, "longest_move_of_an_atom_Å": {"HSE06": 0.47, "DD-r²SCAN": 0.18, "HISS": 0.19, "r²SCAN": 0.65}, "part_of_each_relaxation_energy_from_ions_beyond_the_cell_eV": 0.39, "states": [{"charge": -1, "net_spin_μB": 1, "structure_in_HSE06": "One Cu lies between the sites, with 2 Al at 2.13 to 2.35 Å and 6 O at 2.14 to 2.18 Å. One Mg lies on a 6-fold site of Al, with 6 O at 1.90 to 2.20 Å and 1 Al at 2.48 Å. Those two atoms are 4.60 Å apart.", "relaxation_energy_eV": {"HSE06": 1.61, "DD-r²SCAN": 1.57, "HISS": 1.6, "r²SCAN": 2.23}, "phonon_energy_meV": {"HSE06": 24, "DD-r²SCAN": 64, "HISS": 63, "r²SCAN": 23}, "Huang_Rhys_factor": {"HSE06": 54.0, "DD-r²SCAN": 22.0, "HISS": 23.0, "r²SCAN": 85.0}}, {"charge": -2, "net_spin_μB": 0, "structure_in_HSE06": "One Cu lies between the sites, with 5 O at 1.98 to 2.52 Å and 3 Al at 2.12 to 2.41 Å. One Mg lies on a 6-fold site of Al, with 6 O at 1.93 to 2.16 Å. Those two atoms are 4.61 Å apart. Of the host's other atoms, these have drawn apart: Al–O from 1.86 to 2.63 Å.", "relaxation_is_a_rough_one_from_an_extended_curve_in": "HSE06 and r²SCAN", "relaxation_energy_eV": {"HSE06": 1.22, "DD-r²SCAN": 1.38, "HISS": 1.44, "r²SCAN": 1.39}, "phonon_energy_meV": {"HSE06": 23, "DD-r²SCAN": 60, "HISS": 59, "r²SCAN": 22}, "Huang_Rhys_factor": {"HSE06": 39.0, "DD-r²SCAN": 20.0, "HISS": 21.0, "r²SCAN": 48.0}}], "electron_capture": {"reaction": "Mg_Al–Cu_i(-1) + e⁻ → Mg_Al–Cu_i(-2)", "centre": "repulsive", "energy_released_eV": {"HSE06": 0.24, "DD-r²SCAN": 0.89, "HISS": 0.67, "r²SCAN": 0.22}, "barrier_on_the_curves_eV": {"DD-r²SCAN": 0.05}, "Marcus's_barrier_eV": {"HSE06": 0.25, "DD-r²SCAN": 0.06, "HISS": 0.12, "r²SCAN": 0.35}, "absorbed_light_that_frees_the_carrier_eV": {"HSE06": 1.85, "DD-r²SCAN": 2.46, "HISS": 2.27, "r²SCAN": 2.45}, "direct_multiphonon_cross_section_at_300_K_cm²": {"HSE06": 2.4e-19}, "in_HSE06": {"coupling_eV_per_u½Å": 0.1, "coupling_taken_at": "Mg_Al–Cu_i(-2)", "Sommerfeld_factor_at_300_K": 0.011, "coefficient_at_300_K_cm³_per_s": 4.6e-12, "cross_section_cm²": {"150 K": 2.3e-22, "450 K": 4.7e-18}, "its_activation_energy_near_300_K_eV": 0.21}}, "hole_capture": {"reaction": "Mg_Al–Cu_i(-2) + h⁺ → Mg_Al–Cu_i(-1)", "centre": "attractive", "energy_released_eV": {"HSE06": 7.88, "DD-r²SCAN": 9.26, "HISS": 8.78, "r²SCAN": 6.93}, "barrier_on_the_curves_eV": {"HSE06": "over 2.5", "DD-r²SCAN": "over 2.5", "HISS": "over 2.5", "r²SCAN": "over 2.5"}, "Marcus's_barrier_eV": {"HSE06": "over 2.5", "DD-r²SCAN": "over 2.5", "HISS": "over 2.5", "r²SCAN": "over 2.5"}, "emitted_light_eV": {"HSE06": 6.26, "DD-r²SCAN": 7.69, "HISS": 7.17, "r²SCAN": 4.7}, "its_width_at_0_K_eV": {"HSE06": 0.61, "DD-r²SCAN": 0.8, "HISS": 0.8, "r²SCAN": 0.62}, "doubts_on_the_cross_section": "In HSE06 the capture releases over three times its relaxation energy, where one vibration gives far too little, and other routes usually take over. The coupling along the line is very weak, as it is where symmetry forbids it, so other vibrations, or a band just past the edge, may carry the capture. An attractive centre often captures much faster through its hydrogen-like states.", "direct_multiphonon_cross_section_at_300_K_cm²": {"HSE06": "under 1e-24"}, "in_HSE06": {"coupling_eV_per_u½Å": 0.0017, "coupling_taken_at": "Mg_Al–Cu_i(-2)", "Sommerfeld_factor_at_300_K": 31.0}}, "agreement_between_methods": {"the_level_lies": {"in the gap's upper half": "HSE06, DD-r²SCAN, HISS and r²SCAN"}, "the_lower_barrier_on_the_curves_is": {"the electron's": "HSE06, DD-r²SCAN, HISS and r²SCAN"}, "the_electron's_capture_is": {"not inverted": "HSE06, DD-r²SCAN, HISS and r²SCAN"}, "the_hole's_capture_is": {"inverted": "HSE06, DD-r²SCAN, HISS and r²SCAN"}, "range_of_λ_among_the_hybrids_as_percent_of_its_mean": 7}, "atoms_in_HSE06": {"orbital_that_takes_the_carrier": "By Löwdin's projections at x = 0.5 and one k-point, which can make like atoms differ, it has 30% on Al1 (mostly s), 19% on Cu1 (mostly s), 9% on O5 (mostly p), 8% on O4 (mostly p) and 8% on O6 (mostly p), and 5% on the half of the atoms that is furthest from the defect.", "bonds_and_near_distances_that_change_most_Å_from_-1_to_-2": ["O6–Cu1 2.144 → 2.595", "O8–Cu1 2.179 → 2.524", "O4–Cu1 2.143 → 2.401", "O7–Cu1 2.178 → 1.976", "O7–Al2 2.052 → 2.246", "Al1–O6 2.378 → 2.186"], "columns": "atom | place at x = 0, in Å from the defect's middle | move to x = 1, in Å | moments at x = 0 and 1, in μB | Bader charges likewise", "nearest_atoms": ["Cu1 | 0.00 0.00 2.30 | 0.44 0.14 0.10 | 0.23 0.00 | 0.12 -0.49", "Mg1 | 0.00 0.00 -2.30 | -0.01 0.00 0.12 | 0.00 0.00 | 1.74 1.74", "O1 | -1.01 1.49 -2.91 | 0.00 -0.02 0.01 | 0.00 0.00 | -1.72 -1.72", "O2 | 1.80 0.13 -2.91 | -0.02 -0.01 0.00 | 0.00 0.00 | -1.72 -1.72", "O3 | -0.78 -1.62 -2.91 | 0.00 0.01 0.01 | 0.00 0.00 | -1.72 -1.72", "Al1 | 0.00 0.00 0.17 | -0.10 -0.07 0.18 | 0.24 0.00 | 2.35 2.32", "O4 | -0.88 1.78 1.49 | -0.09 0.06 -0.05 | 0.10 0.00 | -1.69 -1.73", "O5 | 1.98 -0.12 1.49 | 0.34 0.01 -0.09 | 0.10 0.00 | -1.69 -1.71", "O6 | -1.10 -1.65 1.49 | -0.06 0.00 -0.06 | 0.10 0.00 | -1.69 -1.75", "O7 | 0.91 1.40 3.70 | -0.05 0.06 0.11 | 0.00 0.00 | -1.70 -1.67", "O8 | -1.67 0.09 3.70 | -0.05 0.01 0.01 | 0.00 0.00 | -1.70 -1.73", "O9 | 0.76 -1.49 3.70 | 0.00 -0.03 0.03 | 0.00 0.00 | -1.70 -1.71", "O10 | -1.54 -0.03 -0.74 | -0.03 0.00 0.04 | 0.02 0.00 | -1.74 -1.73", "O11 | 0.74 1.35 -0.74 | -0.02 -0.04 0.03 | 0.02 0.00 | -1.73 -1.74", "Al2 | 2.43 1.40 2.32 | 0.05 0.02 -0.06 | 0.01 0.00 | 2.59 2.57"]}, "curves_in_HSE06": {"columns": "x | Q in u½Å | the cell's energy in eV above its own minimum, of Mg_Al–Cu_i(-1) | of Mg_Al–Cu_i(-2). Brackets mark a point that the curve leaves out, as one charge's electrons are changing their state there or before it, and a dash one that wasn't obtained.", "points": ["-1.14 | -5.23 | 2.634 | (3.575)", "-0.87 | -4.00 | 1.428 | (2.409)", "-0.60 | -2.77 | 0.632 | (1.652)", "-0.33 | -1.50 | 0.170 | (1.155)", "0.00 | 0.00 | 0.000 | (0.754)", "0.25 | 1.15 | 0.084 | 0.495", "0.50 | 2.29 | 0.319 | 0.257", "0.75 | 3.44 | 0.696 | 0.073", "1.00 | 4.58 | 1.219 | 0.000", "1.35 | 6.20 | 2.241 | 0.191", "1.62 | 7.40 | 3.248 | 0.625", "1.90 | 8.68 | 4.600 | 1.420", "2.18 | 9.98 | 6.305 | 2.621"]}, "host_crystal": {"primitive_cell_Å": ["-4.7596 0.0000 0.0000", "2.3798 -4.1219 0.0000", "-2.3798 1.3740 4.3321"], "supercell_matrix": [[-2, -3, -1], [0, 2, -1], [3, 0, -1]], "nearest_image_Å": 12.7, "means_over_directions_in_r²SCAN": {"optical_permittivity": 3.1, "static_permittivity": 10.1, "mean_longitudinal_optical_phonon_meV": 108}, "masses_of_one_band_and_valley_in_HSE06": {"electron": {"density_of_states": 0.38, "harmonic_mean": 0.38}, "hole": {"density_of_states": 2.1, "harmonic_mean": 0.9}}}, "notes_on_the_results": {"notes_with_values_in_HSE06_unless_they_name_another_method": ["In Mg_Al–Cu_i(-1) the parts have moved apart.", "This Mg_Al–Cu_i(-2) lies 0.68 eV above the lowest that was found at that charge, and so is metastable. The level between the two charges' lowest states is at 7.20 eV from the valence band's edge.", "In Mg_Al–Cu_i(-2) the parts have moved apart.", "In the search for starts this pair at -2 lay above its separated parts at every Fermi level, so there it isn't bound, and would last only while they can't move.", "In DD-r²SCAN, HISS and r²SCAN an atom ended over 0.25 Å from its start, so the values are for another structure than HSE06's.", "In r²SCAN an atom moves by over 0.6 Å, so one straight vibration describes the change only roughly."]}, "run_times": ["HSE06 relaxation and search for lower electronic states in our DFT code, 4 runs (191 atoms): 23 to 36 s each on one H100.", "HSE06 in our DFT code: both charges' relaxations, the points of both curves, and the searches for lower electronic states (191 atoms): 193 s on one H100.", "HSE06 relaxation of the perfect supercell, and band edges in the primitive cell, in our DFT code (190 atoms): 22 s on one H200.", "HSE06 electron–phonon couplings with the band edges in our DFT code (191 atoms): 126 s on one H100.", "DD-r²SCAN in our DFT code: both charges' relaxations, the points of both curves, and the searches for lower electronic states (191 atoms): 202 s on one H100.", "DD-r²SCAN relaxation of the perfect supercell, and band edges in the primitive cell, in our DFT code (190 atoms): 14 s on one H200.", "HISS in our DFT code: both charges' relaxations, the points of both curves, and the searches for lower electronic states (191 atoms): 326 s on one H100.", "HISS relaxation of the perfect supercell, and band edges in the primitive cell, in our DFT code (190 atoms): 28 s on one H200.", "r²SCAN in our DFT code: both charges' relaxations, the points of both curves, and the searches for lower electronic states (191 atoms): 871 s on 32 vCPUs (Intel Xeon 6975P-C).", "r²SCAN relaxation of the perfect supercell, and band edges in the primitive cell, in our DFT code (190 atoms): 12 s on 32 vCPUs (AMD EPYC)."]}